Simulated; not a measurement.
{"case": "Ge in place of Si at the interface of C49-TiSi₂(021) on Si(110)", "method": "The results below are calculated by density functional theory, and not measured. Each follows the name of its functional. The learned potential PET-MAD relaxed 305 starting structures. From its lowest, r²SCAN in our DFT code (PAW, 500 eV, Gaussian smearing of 0.1 eV) relaxed 20 to 0.02 eV/Å on a shifted 3×3 k-mesh, and gave the listed sites' values on 5×5. The slab has a dipole correction. Its two ends are held, at the distance that PET-MAD's relaxation or else the clean cell gave, unless r²SCAN's stress across it was over 0.3 GPa and so reset that. HSE06, also in our DFT code, ran on the whole cell at r²SCAN's structures. Its value is its difference from r²SCAN on 3×3, added to r²SCAN's. Taking that on 2×2 instead moves the energies and shifts that are given by up to 0.01 eV. For 5 of HSE06's sites our DFT code warned that a state with a gap or unpaired electrons might lie lower, which wasn't pursued. Band edges are the bulk crystal's in the same functional, placed in the cell by the potential at its atoms. For the lower density, only each region's lowest site, and any undistorted rival of a distorted one, were relaxed again by r²SCAN in a wider cell, with spin where they had it and values on 2×3. The meshes leave a change of under about 0.03 eV between the densities unresolved. A site has spin only where a moment is given. Nothing has spin–orbit coupling.", "check_against_measurements": "This method failed its check against measurements: r²SCAN missed 14 segregation and partition energies at silicides and germanides by 0.46 eV (root mean square), against 0.28 eV for guessing zero, though nearly all of those rest on one study each and about half weren't at equilibrium. Its shifts at the lowest site missed 22 measured changes in the effective barrier, mostly at unknown densities of dopant, by 0.26 eV, against 0.29 eV for guessing no change, and had the right sign for only 11 of the 15 that were 0.1 eV or more. No measurement tested the segregation energy from the semiconductor's interior, which site is lowest, the barriers themselves, or any value in HSE06 or at the lower density.", "numerical_checks": "In 24 cases at contacts, r²SCAN single points in VASP came within 0.08 eV of our DFT code's for one segregation energy each and any shift, and a finer k-mesh moved those by up to 0.04 eV. A longer search found no lower site for that energy but for a form of Se in Si that only a dense sheet can take. A slab thinner by a fifth moved four dopants' energies at one contact by up to 0.07 eV from the semiconductor's interior and 0.13 eV from the metal's.", "limits": "This is one ordered interface at 0 K, with one dopant atom in each cell. It has no steps, dislocations, vacancies, clusters or second phases, which can dominate a real sample, and nothing tests whether so much of the dopant would dissolve.", "interface": "Calculated figures here are r²SCAN's, unless another method is named. C49-TiSi₂ (space group Cmcm, with a = 3.53, b = 13.52 and c = 3.57 Å before straining) is laid with its (021) face on Si(110), and its [−1 0 0] direction along the semiconductor's [0 0 1]. The semiconductor has r²SCAN's own lattice, and the contact is strained to fit it, by +2.9% along that direction and +0.8% across it. That leaves it under a mean tension of 3.5 GPa, which a relaxed film lacks. That stress lowers a dopant's energy inside the contact by about 0.11 eV for each 5 Å³ that it adds, and does the opposite for one that shrinks the crystal. This orientation was picked because it fits a small cell, and needn't be the one in which a real film grows. The Si ends in a plane of 8 Si. The next plane has 1 Si, and the one over it 3 Si. The bonds from the semiconductor to the contact, up to 1.2 times the sum of the covalent radii, are 12 Si–Ti of 2.58 to 3.14 Å and 5 Si–Si of 2.30 to 2.45 Å. The slab has 29 Å of the semiconductor under 16 Å of the contact. The contact's far face is held on the strained crystal's sites, and is bare. Hydrogen closes every bond of the semiconductor's far face. The learned potential PET-MAD searched over where each crystal ends and how the two lie, with single atoms of Ti and Si added or removed, and r²SCAN relaxed 10 of its lowest structures. The lowest of those was taken. Short anneals with that potential then found no lower arrangement of the same atoms. The search may have missed a lower structure, and kept only abrupt ones, so any mixing or further reaction of the two crystals is left out. The structure wasn't compared with a measured one.", "definitions": "The segregation energy is that of the cell with Ge on the lowest site found at the interface, less that with it on the lowest found in one side's interior, both in place of Si. It is negative where the dopant prefers the interface, which reaches from about 4.9 Å under the boundary to 3.2 Å over it. The boundary is the height at which Si, below, meets C49-TiSi₂. The energies in sites count from that lowest site at the interface. Every cell is neutral and has one dopant, so in an interior too the dopants form a sheet. Its carriers can pass to the other side, 1 to 2 nm away, so that reference isn't a bulk crystal's at a set Fermi level. The shift is the doped cell's barrier for electrons less the clean cell's, from the electrostatic potential at the deep atoms of each side, so that it includes any band bending in the first 1 to 2 nm. The barrier for holes changes by as much the other way. A barrier lies between the Fermi level and a band edge of bulk Si, and is negative where the Fermi level is in that band. Ge was also tried in place of Ti or as an interstitial, with DFT only where the potential put that near the lowest. Sites that replace different atoms are compared at the chemical potentials that the crystals Si and TiSi₂ set.", "warnings": ["In r²SCAN the fit leaves C49-TiSi₂ under a mean tension of 3.5 GPa, which can move a misfitting dopant's energy there by tenths of an eV from a relaxed film's."], "dopant_density_in_1e14_per_cm2": 1.19, "segregation_energy_eV": {"from the interior of Si": {"r2SCAN": -0.15, "HSE06": -0.15}, "from the interior of C49-TiSi₂": {"r2SCAN": -0.38, "HSE06": -0.37}}, "electron_barrier_shift_eV": {"r2SCAN": -0.01, "HSE06": -0.01}, "lowest_site_at_the_interface": {"relaxed_in": "r2SCAN", "place": "the first atomic layer of Si", "sort": "in place of Si", "height_over_the_boundary_A": -0.6, "neighbours": "3 Si at 2.41 to 2.48 Å and 2 Ti at 2.87 to 3.02 Å", "replaces_atom": 117}, "partition_energy_eV": {"inside C49-TiSi₂ less inside Si": {"r2SCAN": 0.23, "HSE06": 0.22}}, "barriers_eV": {"r2SCAN": {"clean": {"for electrons": 0.41, "for holes": 0.37}, "doped": {"for electrons": 0.4, "for holes": 0.38}}, "HSE06": {"clean": {"for electrons": 0.56, "for holes": 0.59}, "doped": {"for electrons": 0.55, "for holes": 0.6}}}, "at_a_lower_density_in_r2SCAN": {"dopant_density_in_1e14_per_cm2": 0.6, "segregation_energy_eV": {"from the interior of Si": -0.15, "from the interior of C49-TiSi₂": -0.37}, "electron_barrier_shift_eV": 0.0, "neighbours_at_the_interface": "3 Si at 2.41 to 2.48 Å and 2 Ti at 2.86 to 3.01 Å"}, "sites": [{"relaxed_in": "r2SCAN", "place": "the interior of Si", "sort": "in place of Si", "height_over_the_boundary_A": -16.2, "neighbours": "4 Si at 2.39 Å", "replaces_atom": 59, "counts_as_the_interface": false, "energy_eV": {"r2SCAN": 0.15, "HSE06": 0.15}}, {"relaxed_in": "r2SCAN", "place": "the fifth atomic layer of Si", "sort": "in place of Si", "height_over_the_boundary_A": -8.5, "neighbours": "4 Si at 2.39 to 2.40 Å", "replaces_atom": 67, "counts_as_the_interface": false, "energy_eV": {"r2SCAN": 0.15}}, {"relaxed_in": "r2SCAN", "place": "the third atomic layer of Si", "sort": "in place of Si", "height_over_the_boundary_A": -4.6, "neighbours": "4 Si at 2.39 to 2.43 Å", "replaces_atom": 113, "counts_as_the_interface": true, "energy_eV": {"r2SCAN": 0.12, "HSE06": 0.12}, "electron_barrier_shift_eV": {"r2SCAN": 0.0, "HSE06": 0.0}}, {"relaxed_in": "r2SCAN", "place": "the second atomic layer of Si", "sort": "in place of Si", "height_over_the_boundary_A": -2.6, "neighbours": "4 Si at 2.42 to 2.48 Å", "replaces_atom": 135, "counts_as_the_interface": true, "energy_eV": {"r2SCAN": 0.09}, "electron_barrier_shift_eV": {"r2SCAN": -0.01}}, {"relaxed_in": "r2SCAN", "place": "the first atomic layer of Si", "sort": "in place of Si", "height_over_the_boundary_A": -0.7, "neighbours": "3 Si at 2.36 to 2.48 Å and 2 Ti at 2.66 to 3.09 Å", "replaces_atom": 118, "counts_as_the_interface": true, "energy_eV": {"r2SCAN": 0.01, "HSE06": 0.01}, "electron_barrier_shift_eV": {"r2SCAN": -0.01, "HSE06": -0.01}}, {"relaxed_in": "r2SCAN", "place": "the first atomic layer of Si", "sort": "in place of Si", "height_over_the_boundary_A": -0.7, "neighbours": "3 Si at 2.42 to 2.47 Å and 2 Ti at 2.61 to 3.15 Å", "replaces_atom": 138, "counts_as_the_interface": true, "energy_eV": {"r2SCAN": 0.06}, "electron_barrier_shift_eV": {"r2SCAN": -0.01}}, {"relaxed_in": "r2SCAN", "place": "the first atomic layer of Si", "sort": "in place of Si", "height_over_the_boundary_A": -0.6, "neighbours": "3 Si at 2.41 to 2.48 Å and 2 Ti at 2.87 to 3.02 Å", "replaces_atom": 117, "counts_as_the_interface": true, "energy_eV": {"r2SCAN": 0.0, "HSE06": 0.0}, "electron_barrier_shift_eV": {"r2SCAN": -0.01, "HSE06": -0.01}}, {"relaxed_in": "r2SCAN", "place": "the interior of C49-TiSi₂", "sort": "in place of Si", "height_over_the_boundary_A": 9.8, "neighbours": "2 Si at 2.45 Å and 6 Ti at 2.61 to 2.87 Å", "replaces_atom": 201, "counts_as_the_interface": false, "energy_eV": {"r2SCAN": 0.38}}, {"relaxed_in": "r2SCAN", "place": "the interior of C49-TiSi₂", "sort": "in place of Si", "height_over_the_boundary_A": 10.2, "neighbours": "4 Si at 2.58 to 2.59 Å and 4 Ti at 2.69 to 2.71 Å", "replaces_atom": 204, "counts_as_the_interface": false, "energy_eV": {"r2SCAN": 0.38, "HSE06": 0.37}}], "change_in_an_electrons_potential_energy": {"about": "In r²SCAN, with the dopant on that lowest site: the median over the other atoms in slices of 4 Å, against the deep atoms of Si.", "height_over_the_boundary_A": [-30, -27, -22, -17, -13, -9, -6, -2, 2, 6, 10, 14, 16], "eV": [0.0, 0.0, 0.0, 0.0, 0.0, 0.0, 0.0, 0.0, 0.01, 0.01, 0.01, 0.01, 0.01]}, "structures": {"about": "Cartesian positions in Å, both relaxed in r²SCAN. The doped one has the lowest site at the interface, and began from PET-MAD's relaxed structure. Atoms count from 1.", "cell": [[7.6993, 5.4442, 0.0], [-7.6993, 5.4442, 0.0], [0.0, 0.0, 60.3723]], "boundary_z": 37.36, "held_atoms": [1, 2, 3, 4, 13, 14, 15, 16, 25, 26, 27, 28, 37, 38, 39, 40, 49, 50, 51, 52, 53, 54, 55, 56, 190, 191, 193, 194, 208, 209, 211, 212, 226, 227, 229, 230], "clean": ["Si -1.937 8.172 7.717", "Si -3.861 4.068 7.717", "Si 7.688 5.440 9.626", "Si -1.936 6.799 9.626", "Si 1.914 2.717 11.548", "Si -0.011 9.523 11.548", "Si 3.839 5.439 13.472", "Si 1.914 1.356 13.472", "Si -1.936 2.718 15.397", "Si 3.839 4.078 15.397", "Si -0.010 5.439 17.322", "Si 5.764 6.801 17.322", "Si 1.913 2.728 7.717", "Si -0.012 9.512 7.717", "Si 3.838 5.440 9.626", "Si 1.913 1.355 9.626", "Si -1.936 2.718 11.548", "Si 3.838 4.078 11.548", "Si -0.011 5.439 13.473", "Si 5.763 6.801 13.472", "Si 1.914 8.162 15.396", "Si -0.011 4.079 15.397", "Si -3.860 5.440 17.321", "Si 1.914 6.800 17.321", "Si 1.913 8.172 7.717", "Si -0.012 4.067 7.717", "Si -3.861 5.440 9.626", "Si 1.913 6.799 9.626", "Si -1.936 8.162 11.548", "Si -3.861 4.078 11.548", "Si 7.688 5.439 13.471", "Si -1.936 6.801 13.472", "Si 1.914 2.718 15.397", "Si -0.011 9.523 15.396", "Si 3.839 5.439 17.322", "Si 1.914 1.357 17.322", "Si -1.937 2.728 7.717", "Si 3.838 4.068 7.717", "Si -0.011 5.440 9.626", "Si 5.763 6.800 9.626", "Si 1.914 8.162 11.548", "Si -0.011 4.078 11.548", "Si -3.861 5.439 13.472", "Si 1.914 6.801 13.472", "Si -1.935 8.162 15.397", "Si -3.860 4.079 15.397", "Si 7.689 5.440 17.320", "Si -1.935 6.801 17.322", "H -1.936 7.305 6.500", "H -3.862 4.935 6.500", "H 1.913 1.861 6.501", "H -0.012 10.379 6.500", "H 1.913 7.305 6.500", "H -0.012 4.935 6.501", "H -1.936 1.861 6.501", "H 3.838 4.935 6.501", "Si 1.914 8.162 19.245", "Si -0.010 4.079 19.248", "Si -3.860 5.440 21.171", "Si 1.915 6.800 21.169", "Si -1.934 8.161 23.096", "Si -3.860 4.079 23.096", "Si 7.689 5.441 25.011", "Si -1.935 6.800 25.022", "Si 1.916 2.719 26.953", "Si -0.009 9.522 26.929", "Si 3.842 5.436 28.877", "Si 1.915 1.363 28.883", "Si -1.944 2.722 30.797", "Si 3.851 4.063 30.800", "Si -1.935 8.162 19.246", "Si -3.860 4.079 19.246", "Si 7.689 5.440 21.167", "Si -1.935 6.800 21.171", "Si 1.915 2.718 23.099", "Si -0.010 9.523 23.089", "Si 3.841 5.439 25.023", "Si 1.915 1.358 25.025", "Si -1.938 2.720 26.947", "Si 3.841 4.078 26.949", "Si -0.011 5.435 28.881", "Si 5.762 6.803 28.871", "Si 1.909 8.163 30.771", "Si -0.017 4.080 30.818", "Si -1.935 2.718 19.246", "Si 3.840 4.079 19.247", "Si -0.010 5.439 21.173", "Si 5.764 6.801 21.171", "Si 1.915 8.162 23.092", "Si -0.010 4.079 23.099", "Si -3.861 5.440 25.021", "Si 1.915 6.799 25.016", "Si -1.934 8.160 26.947", "Si -3.862 4.082 26.947", "Si 7.690 5.448 28.841", "Si -1.933 6.797 28.873", "Si 1.913 2.721 30.821", "Si -0.007 9.532 30.751", "Si 1.915 2.718 19.247", "Si -0.010 9.523 19.244", "Si 3.840 5.439 21.172", "Si 1.915 1.357 21.173", "Si -1.935 2.718 23.096", "Si 3.840 4.078 23.097", "Si -0.010 5.439 25.026", "Si 5.764 6.802 25.021", "Si 1.916 8.160 26.937", "Si -0.010 4.077 26.953", "Si -3.863 5.441 28.875", "Si 1.915 6.795 28.858", "Si -1.920 8.156 30.798", "Si -3.868 4.080 30.800", "Si -0.016 5.416 32.767", "Si -1.931 1.365 32.726", "Si 1.970 8.216 34.485", "Si 0.027 4.072 34.738", "Si -3.828 5.177 36.768", "Si 1.849 7.325 36.621", "Si -3.853 5.446 32.722", "Si 1.914 6.763 32.666", "Si -2.017 8.195 34.639", "Si -3.829 4.114 34.658", "Si 0.054 10.661 36.359", "Si -2.172 6.932 36.632", "Si -0.839 9.582 38.281", "Si 3.836 5.439 32.712", "Si 1.926 1.373 32.760", "Si -1.928 2.738 34.653", "Si 3.776 4.157 34.702", "Si 0.058 5.795 36.368", "Si -1.783 1.261 36.507", "Si -0.927 5.861 38.452", "Si -0.009 0.020 32.652", "Si -1.951 6.802 32.733", "Si 1.923 2.638 34.775", "Si -0.028 9.418 34.446", "Si 3.695 5.748 36.577", "Si -5.761 6.617 36.711", "Si -0.884 2.389 38.343", "Si 3.460 3.811 37.837", "Ti -5.907 4.203 38.712", "Ti -2.708 4.162 39.197", "Si 3.177 4.163 40.140", "Si -0.045 4.115 39.810", "Ti -4.298 4.145 41.910", "Ti -1.010 4.147 42.243", "Si 5.409 4.145 40.952", "Si 4.766 4.153 43.231", "Si 1.624 4.154 42.867", "Si 0.838 9.595 41.258", "Si -0.685 9.585 44.054", "Si -5.241 4.147 44.416", "Ti 1.734 5.842 38.792", "Ti 5.031 5.885 39.145", "Si -4.489 6.006 39.908", "Si -0.051 0.528 39.714", "Ti 3.397 5.990 41.942", "Ti 6.713 5.953 42.242", "Si -2.392 5.982 40.961", "Si -2.950 5.960 43.251", "Si -6.068 5.946 42.853", "Si 0.809 5.967 41.312", "Si -0.700 5.972 44.057", "Si 2.452 5.966 44.427", "Ti 1.697 2.385 38.980", "Ti -2.565 7.814 39.154", "Si 3.210 7.746 39.802", "Si 0.053 7.771 39.653", "Ti -4.312 7.763 41.951", "Ti -0.957 7.783 42.200", "Si -2.394 2.307 40.921", "Si -2.949 2.338 43.232", "Si 1.637 7.789 42.833", "Si 0.769 2.312 41.362", "Si -0.705 2.331 44.064", "Si 2.441 2.332 44.429", "Ti -2.641 4.148 45.071", "Ti 0.670 4.152 45.345", "Si -1.275 9.592 46.350", "Si 3.281 4.152 45.997", "Ti -0.986 4.150 48.174", "Ti 2.315 4.150 48.453", "Si 0.960 9.592 47.187", "Si 0.353 9.594 49.489", "Si 4.948 4.151 49.139", "Si -3.594 4.150 47.578", "Ti 0.708 4.150 51.285", "Ti 3.945 4.150 51.566", "Si -5.113 4.150 50.340", "Si -5.576 4.150 52.676", "Si -1.013 9.594 52.303", "Si -1.942 4.149 50.745", "Si -3.331 4.150 53.500", "Si -0.195 4.150 53.872", "Ti 5.056 5.967 45.069", "Ti 0.673 0.514 45.343", "Si -1.281 5.969 46.355", "Si -4.418 5.962 45.999", "Ti 6.713 5.965 48.174", "Ti -5.383 5.964 48.455", "Si 0.956 5.967 47.187", "Si 0.351 5.966 49.490", "Si -2.754 5.965 49.140", "Si 4.107 5.963 47.577", "Ti 0.708 0.521 51.285", "Ti -3.752 5.963 51.568", "Si 2.586 5.966 50.338", "Si 2.124 5.965 52.676", "Si -1.013 5.965 52.303", "Si 5.756 5.965 50.746", "Si 4.368 5.965 53.500", "Si -0.195 0.521 53.872", "Ti -2.647 7.779 45.061", "Ti 0.677 7.780 45.339", "Si -1.287 2.333 46.361", "Si 3.283 7.781 45.998", "Ti -0.986 7.781 48.173", "Ti 2.317 7.780 48.454", "Si 0.953 2.332 47.187", "Si 0.351 2.336 49.490", "Si -2.751 2.336 49.141", "Si -3.595 7.779 47.579", "Ti 0.707 7.780 51.285", "Ti 3.947 7.779 51.566", "Si 2.587 2.335 50.339", "Si 2.124 2.336 52.676", "Si -1.013 2.336 52.303", "Si -1.943 7.779 50.749", "Si -3.331 7.780 53.500", "Si -0.195 7.780 53.872"], "doped": ["Si -1.937 8.172 7.701", "Si -3.861 4.068 7.701", "Si 7.688 5.440 9.610", "Si -1.936 6.799 9.610", "Si 1.913 2.717 11.532", "Si -0.012 9.523 11.532", "Si 3.838 5.440 13.456", "Si 1.913 1.357 13.456", "Si -1.937 2.719 15.380", "Si 3.838 4.079 15.381", "Si -0.012 5.441 17.306", "Si 5.762 6.802 17.305", "Si 1.913 2.728 7.702", "Si -0.012 9.512 7.701", "Si 3.838 5.440 9.610", "Si 1.913 1.355 9.610", "Si -1.937 2.718 11.532", "Si 3.838 4.078 11.532", "Si -0.012 5.440 13.456", "Si 5.762 6.801 13.456", "Si 1.913 8.163 15.380", "Si -0.012 4.080 15.381", "Si -3.862 5.441 17.305", "Si 1.913 6.802 17.304", "Si 1.913 8.172 7.701", "Si -0.012 4.067 7.702", "Si -3.861 5.440 9.610", "Si 1.913 6.799 9.610", "Si -1.937 8.162 11.532", "Si -3.862 4.078 11.532", "Si 7.687 5.440 13.455", "Si -1.937 6.801 13.456", "Si 1.913 2.719 15.381", "Si -0.012 9.524 15.379", "Si 3.837 5.441 17.305", "Si 1.912 1.358 17.306", "Si -1.937 2.728 7.702", "Si 3.838 4.068 7.702", "Si -0.011 5.440 9.610", "Si 5.763 6.800 9.610", "Si 1.913 8.162 11.532", "Si -0.012 4.079 11.532", "Si -3.862 5.440 13.456", "Si 1.913 6.801 13.456", "Si -1.937 8.163 15.380", "Si -3.862 4.080 15.380", "Si 7.687 5.441 17.303", "Si -1.937 6.802 17.305", "H -1.936 7.305 6.485", "H -3.862 4.935 6.485", "H 1.913 1.861 6.485", "H -0.012 10.379 6.484", "H 1.913 7.305 6.485", "H -0.012 4.935 6.485", "H -1.936 1.861 6.485", "H 3.838 4.935 6.485", "Si 1.912 8.163 19.228", "Si -0.013 4.080 19.231", "Si -3.863 5.442 21.154", "Si 1.912 6.802 21.153", "Si -1.937 8.164 23.080", "Si -3.863 4.082 23.078", "Si 7.686 5.444 24.993", "Si -1.938 6.803 25.005", "Si 1.913 2.723 26.936", "Si -0.012 9.526 26.912", "Si 3.839 5.440 28.860", "Si 1.912 1.368 28.867", "Si -1.947 2.725 30.780", "Si 3.848 4.069 30.785", "Si -1.937 8.163 19.230", "Si -3.862 4.081 19.229", "Si 7.687 5.443 21.150", "Si -1.937 6.803 21.155", "Si 1.912 2.721 23.082", "Si -0.013 9.526 23.072", "Si 3.838 5.442 25.006", "Si 1.912 1.361 25.008", "Si -1.941 2.724 26.930", "Si 3.839 4.081 26.932", "Si -0.014 5.439 28.864", "Si 5.758 6.807 28.854", "Si 1.906 8.167 30.754", "Si -0.022 4.084 30.799", "Si -1.938 2.720 19.230", "Si 3.837 4.080 19.230", "Si -0.013 5.442 21.156", "Si 5.762 6.803 21.155", "Si 1.912 8.164 23.076", "Si -0.013 4.081 23.083", "Si -3.863 5.444 25.002", "Si 1.912 6.802 24.999", "Si -1.937 8.164 26.930", "Si -3.865 4.085 26.927", "Si 7.687 5.452 28.824", "Si -1.936 6.802 28.857", "Si 1.910 2.728 30.804", "Si -0.009 9.535 30.733", "Si 1.912 2.720 19.231", "Si -0.012 9.525 19.227", "Si 3.837 5.442 21.155", "Si 1.912 1.359 21.156", "Si -1.938 2.721 23.080", "Si 3.837 4.081 23.081", "Si -0.013 5.442 25.009", "Si 5.761 6.805 25.005", "Si 1.912 8.164 26.921", "Si -0.014 4.081 26.936", "Si -3.866 5.446 28.854", "Si 1.912 6.799 28.842", "Si -1.923 8.161 30.782", "Si -3.871 4.085 30.777", "Si -0.021 5.421 32.748", "Si -1.930 1.366 32.708", "Si 1.961 8.213 34.472", "Si 0.023 4.086 34.722", "Ge -3.828 5.162 36.764", "Si 1.852 7.330 36.615", "Si -3.857 5.455 32.694", "Si 1.908 6.765 32.649", "Si -2.018 8.209 34.621", "Si -3.832 4.099 34.605", "Si 0.041 10.672 36.349", "Si -2.146 6.976 36.630", "Si -0.839 9.580 38.275", "Si 3.833 5.445 32.698", "Si 1.923 1.383 32.745", "Si -1.925 2.740 34.634", "Si 3.773 4.166 34.689", "Si 0.058 5.805 36.362", "Si -1.791 1.273 36.496", "Si -0.922 5.857 38.448", "Si -0.007 0.024 32.633", "Si -1.953 6.809 32.718", "Si 1.917 2.652 34.758", "Si -0.027 9.431 34.432", "Si 3.694 5.750 36.572", "Si -5.796 6.651 36.703", "Si -0.878 2.387 38.341", "Si 3.459 3.812 37.834", "Ti -5.911 4.195 38.720", "Ti -2.699 4.157 39.205", "Si 3.178 4.165 40.138", "Si -0.042 4.113 39.809", "Ti -4.297 4.143 41.912", "Ti -1.008 4.146 42.242", "Si 5.410 4.144 40.951", "Si 4.768 4.152 43.231", "Si 1.625 4.152 42.867", "Si 0.839 9.593 41.259", "Si -0.684 9.583 44.054", "Si -5.240 4.146 44.417", "Ti 1.735 5.845 38.791", "Ti 5.034 5.885 39.144", "Si -4.493 6.000 39.920", "Si -0.049 0.525 39.713", "Ti 3.400 5.988 41.943", "Ti 6.715 5.951 42.242", "Si -2.391 5.981 40.960", "Si -2.948 5.959 43.251", "Si -6.067 5.945 42.854", "Si 0.811 5.966 41.311", "Si -0.698 5.971 44.057", "Si 2.453 5.964 44.428", "Ti 1.700 2.383 38.983", "Ti -2.564 7.812 39.149", "Si 3.213 7.743 39.805", "Si 0.053 7.770 39.653", "Ti -4.312 7.762 41.951", "Ti -0.957 7.781 42.200", "Si -2.391 2.303 40.924", "Si -2.948 2.336 43.233", "Si 1.638 7.787 42.834", "Si 0.771 2.311 41.363", "Si -0.703 2.330 44.065", "Si 2.442 2.331 44.430", "Ti -2.640 4.147 45.071", "Ti 0.670 4.151 45.345", "Si -1.274 9.591 46.350", "Si 3.282 4.151 45.997", "Ti -0.985 4.149 48.175", "Ti 2.316 4.149 48.453", "Si 0.960 9.591 47.187", "Si 0.353 9.594 49.489", "Si 4.948 4.150 49.139", "Si -3.593 4.149 47.578", "Ti 0.708 4.150 51.285", "Ti 3.945 4.149 51.566", "Si -5.113 4.149 50.340", "Si -5.576 4.150 52.676", "Si -1.013 9.594 52.304", "Si -1.942 4.149 50.746", "Si -3.331 4.150 53.500", "Si -0.195 4.150 53.872", "Ti 5.057 5.966 45.070", "Ti 0.674 0.513 45.344", "Si -1.279 5.968 46.356", "Si -4.417 5.961 45.999", "Ti 6.714 5.964 48.174", "Ti -5.383 5.964 48.455", "Si 0.957 5.966 47.187", "Si 0.351 5.965 49.490", "Si -2.753 5.965 49.140", "Si 4.108 5.962 47.577", "Ti 0.708 0.521 51.285", "Ti -3.753 5.963 51.568", "Si 2.586 5.965 50.338", "Si 2.124 5.965 52.676", "Si -1.013 5.965 52.304", "Si 5.756 5.965 50.747", "Si 4.368 5.965 53.500", "Si -0.195 0.521 53.872", "Ti -2.646 7.778 45.061", "Ti 0.678 7.779 45.340", "Si -1.286 2.333 46.361", "Si 3.284 7.780 45.998", "Ti -0.986 7.780 48.173", "Ti 2.318 7.779 48.454", "Si 0.954 2.331 47.187", "Si 0.351 2.335 49.491", "Si -2.751 2.335 49.142", "Si -3.594 7.778 47.579", "Ti 0.706 7.779 51.285", "Ti 3.947 7.778 51.566", "Si 2.587 2.334 50.339", "Si 2.124 2.336 52.676", "Si -1.013 2.336 52.304", "Si -1.943 7.778 50.750", "Si -3.331 7.780 53.500", "Si -0.195 7.780 53.872"]}, "run_times": ["r²SCAN relaxation in our DFT code, 22 runs (230 to 231 atoms): 331 to 1,132 s each on 16 vCPUs (AMD EPYC, Intel Xeon).", "search of the dopant's sites with the learned potential PET-MAD (230 atoms): 1,121 s on 16 vCPUs (AMD EPYC).", "r²SCAN single point in our DFT code, 24 runs (2 to 230 atoms): 3 to 922 s each on 16 vCPUs (AMD EPYC).", "r²SCAN single point in our DFT code, 8 runs (230 to 460 atoms): 247 to 544 s each on 32 vCPUs (AMD EPYC).", "HSE06 single point in our DFT code, 6 runs (230 atoms): 305 to 538 s each on 60 vCPUs (AMD EPYC, Intel Xeon).", "HSE06 single point in our DFT code, 6 runs (230 atoms): 239 to 276 s each on 32 vCPUs (AMD EPYC).", "r²SCAN relaxation in our DFT code, 4 runs (460 atoms): 442 to 596 s each on 32 vCPUs (AMD EPYC).", "r²SCAN band edges of a bulk crystal in our DFT code, 2 runs (2 atoms): 5 s each on 16 vCPUs (AMD EPYC).", "HSE06 band edges of a bulk crystal in our DFT code (2 atoms): 7 s on 16 vCPUs (AMD EPYC)."]}